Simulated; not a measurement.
{"formula": "CaGe2O5", "space_group": "C2/c", "property": "point defect", "of": {"defect": "interstitial Ca"}, "method": {"name": "HSE06 supercell at one k-point, with the atoms held where r²SCAN left them after a search in PBEsol, and corrected for its size", "program": "VASP 6.6.1, with our DFT code for the band gap and the permittivities, and pydefect 0.10.1 for the correction"}, "notes": ["Charges from +2 to 0 were calculated, in a supercell of 80 atoms whose images lie 9.8 Å apart. There, at one mean-value k-point, away from Γ, VASP relaxed seven defect structures with PBEsol, and then, with r²SCAN, the best at each charge that the defect held. A relaxation stops, often at its first step in the second functional, once it is predicted to gain under 4 meV more in the first or 8 meV in the second, and that gain is counted. One that runs out of steps may have up to 50 meV left. The size correction (after Kumagai and Oba) uses a static permittivity of 10.7 to 12.2 by axis.", "Only its likeliest places were calculated, so a lower one may have been missed. Only the nearest neighbours are listed, so longer bonds may be left out.", "The remaining notes are on the crystal's structure and ground state.", "A measured crystal that otherwise matches it is reported with a distortion to a lower symmetry, which the calculated one lacks.", "The gap in r²SCAN is typically 20 to 30% too narrow, by our tests."], "caution": "Some of these results are doubtful; see the notes after them.", "structure": {"cell": {"a": 6.558, "b": 8.786, "c": 6.887, "beta": 113.21}, "sites": [["Ca", "4e", 0, 0.3291, 0.25], ["Ge", "4a", 0, 0, 0], ["Ge", "4e", 0, 0.685, 0.25], ["O", "4e", 0, 0.0689, 0.25], ["O", "8f", 0.1055, 0.202, 0.6017], ["O", "8f", 0.1934, 0.44, 0.9267]], "relaxed_in": "r²SCAN", "starting_structure": "a calculated one from the Materials Project"}, "values": {"host_band_gap_eV": 4.63, "stable_charges": [2, 0], "further_charges_may_be_stable": true, "transition_levels": [{"charges": "+2/0", "above_valence_band_eV": 3.84, "below_conduction_band_eV": 0.79}]}, "ground_state": {"method": "r²SCAN", "program": "our DFT code", "energy_above_hull_meV_per_atom": 0, "magnetic_order": "none"}, "notes_on_the_results": {"notes": ["VASP then ran HSE06 on four of the defect's structures and on the perfect cell, with the atoms held. Those are the states that were stable in r²SCAN or might become so, and the hybrid hasn't tested any other charge. The valence-band top is the perfect cell's highest level, moved by r²SCAN's step from its k-point to the true top, and the gap of 4.6 eV is HSE06's by our DFT code.", "As the Fermi level rises through the gap, the defect's charge goes from +2 to 0. (+2/0) lies 3.84 eV above the valence-band top and 0.79 eV below the conduction-band bottom. It takes more than one electron at once (negative U), and there the charge +1 lies 0.64 eV higher by a hydrogen-like estimate. No negative state was found to be stable in the gap.", "Counting from the valence-band top, the study from r²SCAN's energies, in the same gap, has (+2/0) at 3.82 eV.", "At a charge of +2, it has 7 O at 2.16 to 2.62 Å and 1 Ca at 2.60 Å, and one Ca atom has moved 1.3 Å away from it. At a charge of 0, it has 5 O at 2.04 to 2.39 Å, and one Ge atom has moved 1.5 Å away from it.", "No run was made at a negative charge, since the search stops where PBEsol shows no level of the defect's own for more electrons, so such a state isn't ruled out.", "HSE06 often makes so wide a gap too narrow, by a few tenths of an eV or, in the widest, by over 2 eV, so levels may lie further from one edge or both than is given, and one just inside the true gap may be missed.", "Another form of this crystal is 2 meV per atom lower, so this one may be unstable to a distortion that this supercell can't hold."], "on_the_method": {"known_error": "This sort of defect wasn't checked systematically, but donors' levels deeper than 0.1 eV were 0.3 eV from measured ones on average, and anion vacancies' 0.5 eV."}}, "run_times": {"this_property": ["Our DFT code, r²SCAN single point (16 atoms, 48 k-points): 11 s on 4 vCPUs (Intel Xeon).", "Our DFT code, HSE06 single point with band energies (16 atoms, 30 k-points, bands at 1 k-point): 35 s on 16 vCPUs (Intel Xeon).", "Our DFT code, r²SCAN single point with band energies (16 atoms, 135 k-points, bands at 4 k-points): 22 s on 4 vCPUs (Intel Xeon).", "Our DFT code, r²SCAN DFPT Γ-point phonons, permittivity and Born charges with their ground state (16 atoms, 48 k-points, further k-points of its own for the field's response): 35 s on 16 vCPUs (AMD EPYC).", "pydefect, finite-size charge corrections, 17 runs: 1 to 3 s each on 4 vCPUs (AMD EPYC), summing to 36 s.", "Its runs, timed or not, include those on the perfect crystal, and the semilocal search for the defect's structures."]}}